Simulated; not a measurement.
{"formula": "SnMoO4", "space_group": "Cmmm", "property": "electronic permittivity and Born charges", "method": {"name": "HSE06 perturbation theory, with the ions held, on the structure from r²SCAN", "program": "dft", "known_error": "In our tests of HSE06 on 15 magnetic insulators, beside four in which it gave no value or didn't finish, the electronic permittivity was typically 6% from the measured one, and no crystal's mean error was much over 10%, except in two compounds of Eu, whose values were 20 and 51% too high, but no tested crystal had a moment on a 4d or 5d metal."}, "notes": ["HSE06, or a U, can also open a gap in a crystal that is really a metal, and an insulator's response then doesn't apply to it.", "The remaining notes are on the crystal's structure and ground state.", "Without a U, r²SCAN can turn an insulating oxide or halide with moments into a metal.", "r²SCAN can give a metal moments that are too large, or that the real one lacks, and can choose the wrong order."], "caution": "Some of these results are doubtful; see the notes after them.", "values": {"electronic_permittivity": null, "refractive_index": null, "principal_refractive_indices": null, "birefringence": null, "reflectance_below_the_gap": null, "electronic_polarisability_Å3_per_formula_unit": null, "electronic_permittivity_tensor": null, "born_charges_e": null}, "structure": {"cell": {"a": 6.681, "b": 6.648, "c": 3.196}, "sites": [["Sn", "2a", 0, 0, 0], ["Mo", "2c", 0.5, 0, 0.5], ["O", "4h", 0.1971, 0, 0.5], ["O", "4i", 0, 0.3108, 0]], "relaxed_in": "r²SCAN", "starting_structure": "a calculated one from the Alexandria database"}, "ground_state": {"method": "r²SCAN", "program": "dft", "energy_above_hull_meV_per_atom": 98, "magnetic_order": "ferromagnetic", "kind_of_order_is_decided_in_this_method": false}, "notes_on_the_results": {"notes": ["No permittivity is given. On the response's finer k-mesh the gap closes in HSE06.", "The crystal has no gap in r²SCAN, and a separate run found one of 1.05 eV in HSE06. That gap is from a start with the d or f orbitals filled another way, which ends 5 meV per atom below the usual start, with no atom moved. That gap is without spin–orbit coupling, which could narrow or close it. A run from such a start needn't keep the magnetic order.", "The remaining notes are on the crystal's structure and ground state.", "Learned potentials relaxed some other structures of this formula and put them higher, and DFT didn't calculate them, so one may still be lower.", "The magnetic order is undecided, since the lowest states are too close to rank with confidence."]}, "run_times": {"this_property": ["HSE06 single point (6 atoms, 128 k-points, spin-polarised): 17 s on 16 vCPUs (AMD EPYC).", "HSE06 DFPT permittivity and Born charges with their ground state, stopped by an error (6 atoms, 128 k-points, spin-polarised): 30 min on 16 vCPUs (AMD EPYC).", "Together these used 8.1 vCPU-hours."]}}